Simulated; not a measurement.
{"formula": "Co3Cr4(PO4)6", "space_group": "P-1", "property": "Bader charges", "method": {"name": "r²SCAN+U (U = 2.3 eV on Co and 1 eV on Cr), with Bader's analysis of the density", "program": "our DFT code", "known_error": "In our tests on over 100 crystals, our DFT code's and VASP's mean charges of an element differed by 0.01 e in the median, and by about 0.3 e at most, in perchlorates, where our DFT code's match a calculation with all the electrons."}, "notes": ["Sites are numbered by element in the order of the structure's list, and are given only where an element's atoms differ by 0.05 e or more.", "A Bader charge is not an oxidation state: in a salt it's usually smaller, and in an alloy it also counts how the atoms share the space.", "Our own script averages the atoms' charges, and gives any maximum of the density on a bond between two like atoms of a non-metal or metalloid to those atoms.", "The remaining notes are on the crystal's structure and ground state.", "In our tests on oxides, the gap in r²SCAN with a U missed measured ones by 0.5 eV on average, and was about as often too wide as too narrow.", "r²SCAN+U can choose the wrong magnetic order, or give one to a crystal that really has none."], "structure": {"cell": {"a": 6.296, "b": 7.875, "c": 9.274, "alpha": 105.27, "beta": 108.17, "gamma": 101.89}, "sites": [["Co", "1a", 0, 0, 0], ["Co", "2i", 0.2982, 0.814, 0.2956], ["Cr", "2i", 0.05, 0.7155, 0.5233], ["Cr", "2i", 0.3807, 0.4586, 0.1086], ["P", "2i", 0.0953, 0.5963, 0.8337], ["P", "2i", 0.22, 0.1462, 0.7655], ["P", "2i", 0.3905, 0.2352, 0.3665], ["O", "2i", 0.0083, 0.1847, 0.6544], ["O", "2i", 0.0714, 0.548, 0.6543], ["O", "2i", 0.1212, 0.7925, 0.9171], ["O", "2i", 0.1204, 0.5351, 0.16], ["O", "2i", 0.2076, 0.9467, 0.7028], ["O", "2i", 0.2205, 0.2003, 0.9399], ["O", "2i", 0.2474, 0.2875, 0.4652], ["O", "2i", 0.2657, 0.0374, 0.2373], ["O", "2i", 0.3159, 0.5428, 0.9185], ["O", "2i", 0.3709, 0.7595, 0.5087], ["O", "2i", 0.4459, 0.3699, 0.283], ["O", "2i", 0.4517, 0.2679, 0.7693]], "relaxed_in": "r²SCAN+U (U = 2.3 eV on Co and 1 eV on Cr)", "starting_structure": "a calculated one from the Materials Project"}, "values": {"mean_charges_e": {"Co": 1.48, "Cr": 1.99, "P": 3.89, "O": -1.49}, "charges_of_unlike_sites_e": {"Co1": 1.52, "Co2": 1.46, "O1": -1.49, "O2": -1.47, "O3": -1.53, "O4": -1.48, "O5": -1.48, "O6": -1.48, "O7": -1.49, "O8": -1.51, "O9": -1.47, "O10": -1.49, "O11": -1.49, "O12": -1.48}, "mean_basin_volumes_Å3": {"Co": 10.3, "Cr": 7.8, "P": 2.7, "O": 13.3}}, "ground_state": {"method": "r²SCAN+U", "program": "our DFT code", "energy_above_hull_meV_per_atom": 0, "magnetic_order": "antiferromagnetic"}, "run_times": {"this_property": ["Our DFT code, r²SCAN+U single point with Bader charges (74 atoms, 48 k-points, spin-polarised): 10 min on 16 vCPUs (AMD EPYC)."]}}